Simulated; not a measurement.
{"formula": "CdSiAs2", "space_group": "I-42d", "property": "electronic permittivity and Born charges", "method": {"name": "HSE06 perturbation theory, with the ions held, on the structure from r²SCAN", "program": "dft", "known_error": "In our tests of HSE06 on 19 crystals without moments, the electronic permittivity was typically 2% from the measured one, and at worst 35% too low."}, "notes": ["The structure's stability wasn't tested in HSE06."], "caution": "Some of these results are doubtful; see the notes after them.", "structure": {"cell": {"a": 5.918, "c": 10.934}, "sites": [["Cd", "4a", 0, 0, 0], ["Si", "4b", 0, 0, 0.5], ["As", "8d", 0.2905, 0.25, 0.125]], "relaxed_in": "r²SCAN", "starting_structure": "a calculated one from the Materials Project"}, "values": {"electronic_permittivity": null, "refractive_index": null, "principal_refractive_indices": null, "birefringence": null, "reflectance_below_the_gap": null, "electronic_polarisability_Å3_per_formula_unit": null, "electronic_permittivity_tensor": null, "born_charges_e": null}, "ground_state": {"method": "r²SCAN", "program": "dft", "energy_above_hull_meV_per_atom": 0, "magnetic_order": "none"}, "notes_on_the_results": {"notes": ["The numbers that follow are only as calculated, and are too unsure to count as results. The response to a field didn't converge with the k-points of our usual mesh, and no finer one was run.", "Electronic permittivity ε∞, with the ions held: 10.14 in the plane of a and b and 9.97 along c, with a mean of 10.08. Well below the gap and above the vibrations, the mean gives a refractive index of 3.176, and the birefringence is 0.026, with the lower index for a field along c.", "Born charges in e, as means over directions: Cd +2.14 (principal values +1.77, +2.33 and +2.33), Si +1.95, As −2.04 (principal values −2.19, −2.10 and −1.84).", "Where the gap without exact exchange is narrow or closed, as it is here, HSE06's electronic permittivity can be far off.", "The remaining notes are on the crystal's structure and ground state.", "At its size, the gap in r²SCAN is typically 20 to 40% too narrow, by our tests, and can be under half the real one."]}, "run_times": {"this_property": ["HSE06 single point (8 atoms, 75 k-points): 43 s on 16 vCPUs (Intel Xeon).", "HSE06 DFPT permittivity and Born charges with their ground state (8 atoms, 75 k-points): 15 min on 16 vCPUs (AMD EPYC).", "Together these used 4.3 vCPU-hours."]}}